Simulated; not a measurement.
{"formula": "NaSiON", "space_group": "Pca2_1", "property": "refractive index and optical absorption", "method": {"name": "r²SCAN by independent particles, moved to HSE06's gap, without excitons, local fields, phonons or spin–orbit coupling", "program": "dft", "known_error": "In our tests on 54 crystals with direct gaps over 1.2 eV, it missed the refractive index measured below the gap by 3% on average, while Abbe numbers were about a quarter too high, and absorption near the edge was often only half the measured."}, "notes": ["The remaining notes are on the crystal's structure and ground state.", "The gap in r²SCAN is typically 20 to 30% too narrow, by our tests."], "values": {"refractive_index_at_long_wavelengths": 1.71, "electronic_permittivity": 2.91, "refractive_index_at_589_nm": 1.72, "refractive_index_at_589_nm_by_polarisation": {"along a": 1.73, "along b": 1.71, "along c": 1.74}, "birefringence_at_long_wavelengths": 0.028, "birefringence_at_589_nm": 0.03, "abbe_number": 57, "onset_of_direct_absorption_at_1_per_μm_eV": 6.69, "onset_above_band_gap_eV": 1.05, "onset_of_direct_absorption_at_10_per_μm_eV": 7.38, "direct_absorption_at_589_nm_per_μm": 0, "efficiency_of_an_ideal_solar_cell_0.5_μm_thick_by_direct_absorption_percent": 0.0}, "structure": {"cell": {"a": 5.331, "b": 7.177, "c": 4.813}, "sites": [["Na", "4a", 0.0593, 0.1318, 0], ["Si", "4a", 0.0866, 0.6045, 0.0377], ["O", "4a", 0.0026, 0.8171, 0.9895], ["N", "4a", 0.1203, 0.5565, 0.3915]], "relaxed_in": "r²SCAN", "starting_structure": "a guess, made by putting other elements into another crystal's structure, and relaxing or resizing it with learned potentials"}, "ground_state": {"method": "r²SCAN", "program": "dft", "energy_above_hull_meV_per_atom": 0, "magnetic_order": "none"}, "notes_on_the_results": {"notes": ["Every transition is moved up by 0.90 eV, which makes the least direct gap 5.64 eV, as in HSE06. That is also its band gap.", "The transition across r²SCAN's least direct gap, at Γ, is weak: its Kane energy 2|p|²/m is 0.05 eV, as a mean over polarisations (0.00 along a, 0.00 along b and 0.14 along c). The first transition at that point whose mean Kane energy is 1 eV or more lies 1.03 eV higher.", "Direct absorption that is under 1 per μm, but can still matter in a thick piece, begins at the least direct gap of 5.64 eV.", "Some polarisation reaches 1 per μm at 6.64 eV, and at 7.04 eV all of them do, a spread of 0.40 eV. By axis, it is first reached at 6.73 eV along a, 7.04 eV along b and 6.64 eV along c.", "Up to 13 eV, the mean ε₂, smoothed by 0.1 eV, has peaks of 3.3 at 8.9 eV, 4.4 at 10.1 eV and 3.8 at 11.8 eV.", "The onsets share the error of HSE06's gap. In our tests on crystals other than halides to which it gave 4 to 6 eV, HSE06 missed 14 measured band gaps by 0.4 eV on average, nearly always too narrow, and 28 edges of absorption by as much, either way."]}, "run_times": {"this_property": ["HSE06 single point with band energies (16 atoms, 36 k-points, bands at 4 k-points): 15 s on 16 vCPUs (Intel Xeon).", "r²SCAN single point with independent-particle optics (16 atoms, 96 k-points, 48-point k-mesh for the optics, 91 bands, k·p interpolation between the k-points): 83 s on 4 vCPUs (Intel Xeon).", "r²SCAN single point with independent-particle optics (16 atoms, 96 k-points, 1 k-point for the optics, 29 empty bands): 24 s on 4 vCPUs (Intel Xeon).", "Together these used 11 vCPU-minutes."]}}